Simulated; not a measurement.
{"formula": "Ba3Gd2O5Br2", "space_group": "I4/mmm", "property": "magnetic ground state among collinear orders", "method": {"name": "r²SCAN", "program": "our DFT code", "known_error": "On compounds whose moments are Gd's in our tests, it told rightly whether a magnet has a net moment or is an antiferromagnet in 74 of 88, and gave a net moment to 14 of the 68 antiferromagnets. Its competing phases and elements may have used any of our builds. Put on one zero, their energies agreed within 0.13 meV per atom in nine of ten, but about one magnetic run in fifty ended in another state."}, "notes": ["The moments are spins alone, and a site's is that within a sphere whose radius is about 0.4 of its atom's shortest bond.", "The gap in r²SCAN is typically 20 to 30% too narrow, by our tests."], "caution": "Some of these results are doubtful; see the notes after them.", "structure": {"cell": {"a": 4.494, "c": 25.901}, "sites": [["Ba", "2a", 0, 0, 0], ["Ba", "4e", 0, 0, 0.1564], ["Gd", "4e", 0, 0, 0.4166], ["O", "2b", 0, 0, 0.5], ["O", "8g", 0, 0.5, 0.0943], ["Br", "4e", 0, 0, 0.2944]], "relaxed_in": "r²SCAN", "starting_structure": "a calculated one, made by putting other elements into a structure from the Materials Project or the Crystallography Open Database and relaxing it with the learned potential PET-OMat"}, "values": {"magnetic_order": "antiferromagnetic", "kind_of_order_is_decided_in_this_method": true, "net_moment_μB_per_formula_unit": 0.0, "site_moments_μB": {"Gd": [6.79, -6.79]}, "list_of_orders": [{"order": "the ground state's order (spins opposed in all of the Gd–Gd pairs at 4.32 Å, all at 4.49 Å and half at 9.20 Å)", "energy_meV_per_magnetic_atom": -1.2}, {"order": "spins opposed in all of the Gd–Gd pairs at 4.32 Å, half at 4.49 Å and half at 9.20 Å", "energy_meV_per_magnetic_atom": -0.9}, {"order": "spins opposed in none of the Gd–Gd pairs at 4.32 Å, all at 4.49 Å and half at 9.20 Å", "energy_meV_per_magnetic_atom": -0.8}, {"order": "spins opposed in all of the Gd–Gd pairs at 4.32 Å, none at 4.49 Å and none at 9.20 Å", "energy_meV_per_magnetic_atom": -0.7}, {"order": "parallel spins", "energy_meV_per_magnetic_atom": 0}]}, "ground_state": {"method": "r²SCAN", "program": "our DFT code", "energy_above_hull_meV_per_atom": 24}, "repeats": [{"of": "relaxation and ground state", "report": ["VASP relaxed Ba₃Gd₂O₅Br₂ again in r²SCAN, from our DFT code's structure but with its own starting spins, with VASP's own PAW files and energies of the elements. Our DFT code's values are in brackets.", "It has space group I4/mmm, with a = 4.493 Å (4.494 Å), c = 25.901 Å (25.901 Å), and no atom shifted by more than 0.002 Å within the cell.", "Formation energy: −3.151 eV per atom (−3.142).", "Volume: 21.79 Å³ per atom (21.80).", "Gap: 3.60 eV (3.79).", "Net moment: 0.00 μB per formula unit (0.00).", "Largest site moment: 6.80 μB (6.79).", "Magnetism: antiferromagnetic, with no net moment. Spins are opposed in all of the Gd–Gd pairs at 4.32 Å and in none at 4.49 Å. The spins form alternating (001) layers, 4.3 to 8.6 Å apart. The pairs that O bridges at over 140° are Gd–O–Gd at 4.32 Å (180°), all opposed; and Gd–O–Gd at 4.49 Å (166°), all parallel. The moments within atomic spheres, whose radii are about 0.4 of each atom's shortest bond and so grow with it, are Gd ±6.80 μB.", "No state is clearly lower than this one, of those found from eight collinear starts. On the structure relaxed from parallel spins, rougher runs with fewer k-points give the states these energies in meV per Gd, by the share of Gd–Gd pairs that are opposed: all at 4.32 Å, all at 4.49 Å and half at 9.20 Å, −2.3; none at 4.32 Å, all at 4.49 Å and half at 9.20 Å, −1.9; all at 4.32 Å, half at 4.49 Å and half at 9.20 Å, −1.6; all at 4.32 Å, none at 4.49 Å and none at 9.20 Å, −1.5; this order (all at 4.32 Å, none at 4.49 Å and all at 9.20 Å), −0.7; parallel, 0. With the full k-points, and relaxed only where that promised a gain, this state lies 0.7 meV per Gd below parallel spins. Relaxing this order promised next to no gain, so its structure is the one to which the parallel start relaxed. The list leaves out further states, from −1.0 up."], "run_times": {"this_calculation": ["VASP, r²SCAN single point, 10 runs (spin-polarised): from 3.8 min (12 atoms, 25 k-points, light settings) to 20 min (24 atoms, 16 k-points, light settings) on 4 vCPUs, summing to 1.7 h.", "VASP, r²SCAN single point, 5 runs (spin-polarised): from 3.8 min (12 atoms, 128 k-points) to 19 min (24 atoms, 64 k-points) on 16 vCPUs, summing to 50 min.", "The learned potential PET-OMat, finite-difference Hessian to precondition DFT's relaxation (12 atoms): 11 s on 4 vCPUs (Intel Xeon).", "VASP, r²SCAN relaxation (12 atoms, 25 k-points, spin-polarised, 3 steps): 5.0 min on 16 vCPUs (AMD EPYC).", "VASP, r²SCAN single point with band energies (12 atoms, 128 k-points, bands at 87 k-points, spin-polarised): 12 min on 16 vCPUs (Intel Xeon).", "Together these used 24 vCPU-hours."]}}], "notes_on_the_results": {"notes": ["By their coarse meshes of k-points, the list's energies can be several meV off.", "Spins are opposed in all of the Gd–Gd pairs at 4.32 Å and in all at 4.49 Å. The pairs that O bridges at over 140° are Gd–O–Gd at 4.32 Å (180°) and 4.49 Å (166°), all opposed.", "This is the lowest state found from eight collinear starts. The list's distances and energies, per Gd, are from rougher runs with fewer k-points, on the structure relaxed from parallel spins. With the full k-points, and relaxed only where that promised a gain, this state lies 1.2 meV per Gd below parallel spins. Relaxing this order promised next to no gain, so its structure is the one to which the parallel start relaxed. The list leaves out further states, from −0.7 up."]}}